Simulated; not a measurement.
{"formula": "Sn4SbTe7", "space_group": "P-3m1", "property": "relaxed structure and formation energy", "method": {"name": "r²SCAN+rVV10", "program": "dft", "known_error": "On layered crystals in our tests, it missed measured formation enthalpies by 0.08 eV per atom and volumes by 1.9% on average. Its competing phases and elements may have used any of our builds. Put on one zero, their energies agreed within 0.13 meV per atom in nine of ten, but about one magnetic run in fifty ended in another state."}, "notes": ["The values with spin–orbit coupling rest on a further run, with no atom moved. All the others leave it out.", "The hull is built from a list of measured and predicted phases of these elements, in the same method. Most of those were relaxed by a learned potential and then loosely by DFT, which in a few left the potential's cell as it was.", "The states at the Fermi level are averaged over about 0.1 eV.", "A label such as Sn1 counts that element's sites, in the structure's order.", "The formation energy is relative to grey Sn, rhombohedral Sb and trigonal Te.", "Our list of phases has no other structure of this formula, so none was compared."], "values": {"formation_energy_eV_per_atom": -0.218, "energy_above_hull_meV_per_atom": 5, "cohesive_energy_eV_per_atom": 3.07, "band_gap_eV": 0.0, "states_at_fermi_level_per_eV_per_atom": 0.45, "unenhanced_sommerfeld_coefficient_mJ_per_K2_per_mol_of_atoms": 1.05, "density_g_per_cm3": 6.43, "volume_Å3_per_atom": 32.06, "magnetic_order": "none", "formation_energy_with_spin_orbit_eV_per_atom": -0.212, "band_gap_with_spin_orbit_eV": 0.0, "states_at_fermi_level_with_spin_orbit_per_eV_per_atom": 0.45, "dimensions_of_bonding": 2, "is_polar": false, "nearest_neighbours_Å": {"Sn–Te": 2.95, "Sb–Te": 3.07}, "neighbours": {"Sn1": "6 Te (3 at 2.95 and 3 at 3.30 Å)", "Sn2": "6 Te (3 at 2.96 and 3 at 3.13 Å) [SnTe₆ octahedron, angles 86 to 92°]", "Sb": "6 Te at 3.07 Å [SbTe₆ octahedron]", "Te1": "6 Sn at 3.13 Å", "Te2 and Te3": "3 Sn at 2.95 to 2.96 Å", "Te4": "3 Sb at 3.07 Å and 3 Sn at 3.30 Å"}, "lowest_mixture_of_other_formulas": [{"formula": "Sn3Te4", "space_group": "R-3m", "share_of_atoms": 0.745, "formation_energy_eV_per_atom": -0.252, "structure_is_from": "Alexandria"}, {"formula": "SnSb6Te10", "space_group": "R-3m", "share_of_atoms": 0.236, "formation_energy_eV_per_atom": -0.151, "structure_is_by_analogy": true}, {"formula": "Te", "share_of_atoms": 0.018}], "energy_above_that_mixture_meV_per_atom": 5}, "structure": {"cell": {"a": 4.264, "c": 24.431}, "sites": [["Sn", "2d", "1/3", "2/3", 0.1653], ["Sn", "2d", "1/3", "2/3", 0.4207], ["Sb", "1a", 0, 0, 0], ["Te", "1b", 0, 0, 0.5], ["Te", "2c", 0, 0, 0.2318], ["Te", "2d", "1/3", "2/3", 0.6467], ["Te", "2d", "1/3", "2/3", 0.9248]], "relaxed_in": "r²SCAN+rVV10", "before_relaxation": {"source": "a calculated one from the Alexandria database", "space_group": "P-3m1", "cell": {"a": 4.331, "c": 24.374}, "sites": [["Sn", "2d", "1/3", "2/3", 0.1648], ["Sn", "2d", "1/3", "2/3", 0.4191], ["Sb", "1a", 0, 0, 0], ["Te", "1b", 0, 0, 0.5], ["Te", "2c", 0, 0, 0.2323], ["Te", "2d", "1/3", "2/3", 0.6489], ["Te", "2d", "1/3", "2/3", 0.9246]]}}, "notes_on_the_results": {"notes": ["DFT reaches this structure both by itself and after a learned potential has taken the relaxation's first steps. No distortion of lower symmetry was looked for, except any that an order of spins or orbitals brings, so the crystal may be unstable against one.", "Through its 6 Te, Sn1 shares edges with 6 Sn and 3 Sb, and corners with 3 Sb. Through its 6 Te, Sn2 shares edges with 9 Sn, and corners with 3 Sn (Sn–Te–Sn 180°). Through its 6 Te, Sb shares edges with 6 Sn and 6 Sb, and corners with 6 Sn.", "The strongest bonds, judged by their lengths, form layers, and the shortest contact between those is Te–Te at 3.86 Å.", "No lower state came from starting with parallel or opposed spins."]}, "run_times": {"relaxation_and_ground_state": ["The learned potential PET-MAD, first guess at the structure, which DFT may not use (12 atoms): 11 s on 4 vCPUs (AMD EPYC).", "r²SCAN+rVV10 single point, 9 runs (12 atoms): from 13 s (27 k-points, spin-polarised) to 49 s (144 k-points, spin-polarised, light settings) on 4 vCPUs, summing to 3.3 min.", "r²SCAN+rVV10 single point, 2 runs (24 atoms, spin-polarised, light settings): 3 s (64 k-points) and 4 s (72 k-points) on one H100 GPU.", "r²SCAN+rVV10 relaxation, 2 runs (12 atoms): 23 s (98 k-points, 5 steps) and 55 s (144 k-points, 7 steps) on 4 vCPUs (Intel Xeon).", "r²SCAN+rVV10 relaxation, 2 runs (12 atoms, 5 steps): 24 s (98 k-points) and 27 s (288 k-points) on 16 vCPUs.", "r²SCAN+rVV10 single point with band energies (12 atoms, 144 k-points, bands at 100 k-points): 3 s on one H100 GPU.", "r²SCAN+rVV10 single point with density of states (12 atoms, 98 k-points, 784-point k-mesh for the density of states): 25 s on 4 vCPUs (Intel Xeon 6975P-C).", "r²SCAN+rVV10+SOC single point with density of states (12 atoms, 98 k-points, 784-point k-mesh for the density of states): 4 s on one H100 GPU.", "Together these used 34 vCPU-minutes and 14 s of an H100."]}}